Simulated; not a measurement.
{"formula": "PbTe", "space_group": "Fm-3m", "property": "point defect", "of": {"defect": "Te on Pb's site"}, "method": {"name": "r²SCAN+rVV10 supercell at one k-point, searched from several starting structures in PBEsol, corrected for its size, and set against HSE06's band edges", "program": "VASP 6.6.1, with our DFT code for the band edges and the permittivity, and pydefect 0.10.1 for the correction", "known_error": "This sort of defect wasn't checked systematically, but donors' levels deeper than 0.1 eV were 0.4 eV from measured ones on average, and anion vacancies' 0.6 eV; formation energies were 0.5 eV off for Schottky and Frenkel pairs, nearly all in halides, and a like calculation of neutral oxygen vacancies was 0.8 eV off."}, "notes": ["Charges from +2 to −2 were calculated, in a supercell of 54 atoms whose images lie 13.8 Å apart. There, at one mean-value k-point, away from Γ, VASP relaxed 16 defect structures with PBEsol, and then, with r²SCAN+rVV10, the best at each charge that the defect held. A relaxation stops, often at its first step in the second functional, once it is predicted to gain under 4 meV more in the first or 8 meV in the second, and that gain is counted. One that runs out of steps may have up to 50 meV left. The size correction (after Kumagai and Oba) uses a static permittivity of over 200.", "The remaining notes are on the crystal's structure and ground state.", "The ground state's two gaps alone don't show whether spin–orbit coupling has inverted the bands.", "Without spin–orbit coupling, the gap in r²SCAN+rVV10 of a compound of Pb, Bi or Po can be far wider than the real one, as it is in PbTe and Bi₂Te₃.", "With spin–orbit coupling a gap in r²SCAN+rVV10 is usually too narrow, unless the bands are inverted, so it needn't be nearer the real one than the gap without."], "caution": "Some of these results are doubtful; see the notes after them.", "values": {"host_band_gap_eV": 1.15, "stable_charges": [2, 1, -2], "further_charges_may_be_stable": true, "transition_levels": [{"charges": "+2/+1", "above_valence_band_eV": 0.49, "below_conduction_band_eV": 0.66}, {"charges": "+1/-2", "above_valence_band_eV": 0.57, "below_conduction_band_eV": 0.57}], "formation_energy_with_fermi_level_at_valence_band_top_eV": {"+2": 0.0, "+1": 0.48, "0": 1.08, "-1": 1.67, "-2": 2.2}, "formation_energy_with_fermi_level_in_mid_gap_eV": 1.05, "growth_for_these_energies": {"favours_the_defect": "most", "chemical_potentials_from_elements_at_0_K_eV": {"Te": 0.0, "Pb": -0.98}, "in_equilibrium_with": ["elemental Te"]}, "opposite_growth": {"chemical_potentials_from_elements_at_0_K_eV": {"Te": -0.98, "Pb": 0.0}, "in_equilibrium_with": ["elemental Pb"], "adds_to_formation_energy_eV": 1.96}, "unpaired_electrons": {"+2": 0, "+1": 1, "-2": 0}, "capture_of_a_carrier": {"charge_before": 0, "captures": "hole", "zero_phonon_line_eV": 0.59, "relaxation_energy_eV": 0.41, "mean_phonon_energy_meV": 6, "huang_rhys_factor": 68.7, "classical_barrier_to_nonradiative_capture_eV": 0.02, "emission_peak_if_radiative_eV": null, "emission_width_at_300_K_eV": null}}, "structure": {"cell": {"a": 6.49}, "sites": [["Pb", "4a", 0, 0, 0], ["Te", "4b", 0.5, 0.5, 0.5]], "relaxed_in": "r²SCAN+rVV10", "starting_structure": "a calculated one from the Materials Project"}, "ground_state": {"method": "r²SCAN+rVV10", "program": "our DFT code", "energy_above_hull_meV_per_atom": 0, "magnetic_order": "none"}, "repeats": [{"of": "the study of a defect", "report": ["Where the record gives no value, any figure that this repeat has for it isn't a value either.", "With r²SCAN+rVV10, our DFT code recomputed the charge states that are stable or nearly so, on VASP's structures, with its own PAW files and elemental energies. The conditions of growth, the permittivity and HSE06's shift of the band edges weren't recomputed. Our DFT code's orbitals weren't examined, so VASP's runs decide which states count, and which of them move with a band edge. VASP's values are in brackets. Counting from the valence-band top, it has (+2/+1) at 0.48 eV (0.49 eV); (+1/−2) at 0.57 eV (0.57 eV). The defect's formation energy in mid-gap is 1.03 eV (1.05 eV), and its emission peaks at 0.17 eV (0.18 eV). The band is 0.34 eV wide (0.34 eV) at 300 K, but that keeps the phonons' energy from VASP's forces. The light is that of the transition that was picked from VASP's levels, and its relaxation is 0.41 eV (0.41 eV).", "The repeat doesn't remove any doubt that the notes give."], "run_times": {"this_calculation": ["Our DFT code, r²SCAN+rVV10 single point, 4 runs (54 atoms, 1 k-point): from 15 s to 39 s (charged cell) on 4 vCPUs (AMD EPYC), summing to 2.1 min.", "Our DFT code, r²SCAN+rVV10 single point, 3 runs (54 atoms, 1 k-point, spin-polarised, charged cell): 25 to 35 s each on 16 vCPUs, summing to 92 s.", "pydefect, finite-size charge corrections, 5 runs: 2 to 3 s each on 4 vCPUs (AMD EPYC), summing to 11 s.", "Our DFT code, r²SCAN+rVV10 single point with band energies, 2 runs (2 atoms, 7×7×7 k-mesh): 4 s (bands at 26 k-points) and 5 s (bands at 4 k-points) on 4 vCPUs (AMD EPYC).", "Together these used 34 vCPU-minutes."]}}], "notes_on_the_results": {"notes": ["Aligned by the mean electrostatic potential, HSE06's valence-band top lies 0.13 eV below r²SCAN+rVV10's, and its conduction-band bottom 0.01 eV above r²SCAN+rVV10's, whose gap is 1.02 eV with the supercell's settings. These values leave out spin–orbit coupling, which narrows the ground state's gap by 0.93 eV. Unless it is said below, a deep level stays put while those edges move, so its depth changes by that edge's shift.", "The level (+1/−2) takes more than one electron at once, but there the charge 0 lies 0.02 eV higher and −1 lies 0.04 eV higher, so near that a negative U isn't shown.", "At a charge of +2, it has 6 Te at 2.90 to 3.37 Å, where Pb had 6 Te at 3.25 Å, and lies 0.3 Å off the site. At a charge of +1, with one unpaired electron and 58% of the atoms' spin on two Te, it has 6 Te at 2.89 to 3.42 Å, where Pb had 6 Te at 3.25 Å. At a charge of −2, it has 1 Te at 2.70 Å and 2 Pb at 3.12 Å, where Pb had 6 Te at 3.25 Å (of which 5 Te are now 3.52 to 4.62 Å away), and lies 1.7 Å off the site, and one Te atom has moved 0.9 Å away from the defect's site.", "At a charge of 0 it or the atoms near it can rearrange, but the best such structure that was found misses being stable by 0.02 eV where it comes nearest: it has 3 Te at 2.91 to 2.96 Å and 1 Pb at 3.53 Å, where Pb had 6 Te at 3.25 Å (of which 3 Te are now 3.94 to 4.12 Å away), and lies 1.3 Å off the site.", "At a charge of 0 the defect can capture a hole from the valence-band top, which frees 0.59 eV. The atoms then move, by 16.0 amu^½ Å in mass-weighted distance, and give 0.41 eV to phonons, so the emission peaks at 0.18 eV. Of that relaxation, 0.03 eV is the correction for the cell's size, mostly for the ions' polarisation beyond it. The motion and its forces are only those within the cell. By the forces that set off that motion, the phonons' mean energy is 6 meV, and so the Huang–Rhys factor is 69. That makes the band 0.12 eV wide at half its height in the cold, and 0.34 eV at 300 K. The two states' parabolas cross 0.02 eV up, which is the classical barrier to capture without light. Any error in HSE06's gap passes into these energies. This capture is at the level (+1/0), 0.59 eV above the valence-band top and 0.55 eV below the conduction-band bottom. That isn't among the levels above, since the state at a charge of 0 misses being stable by 0.02 eV where it comes nearest. In that state, it has 3 Te at 2.91 to 2.96 Å and 1 Pb at 3.53 Å, where Pb had 6 Te at 3.25 Å (of which 3 Te are now 3.94 to 4.12 Å away), and lies 1.3 Å off the site. Stiff modes rule the phonons' mean energy, so the Huang–Rhys factor is a lower bound. By these energies so much of what the capture frees goes to phonons that it would hardly give light, so its peak and width are only for information. In our tests in GaN, this method's emission peaks were 0.15 to 0.9 eV too low.", "With the Fermi level less than 0.05 eV below the conduction-band bottom its energy is below zero, so it would form until it had pushed the Fermi level back.", "Places off the site weren't searched at a charge of +2, and so small an ion may lie lower at one. Only the nearest neighbours are listed, so longer bonds may be left out.", "The remaining notes are on the crystal's structure and ground state.", "The crystal's relaxation began in space group Pnma with 8 atoms in the primitive cell, and ended within 0.03 Å of the higher symmetry of space group Fm-3m."]}, "run_times": {"this_property": ["Our DFT code, r²SCAN single point, 2 runs (2 atoms): 5 s (5×5×5 k-mesh) and 5 s (8×8×8 k-mesh) on 4 vCPUs (AMD EPYC).", "Our DFT code, r²SCAN single point with band energies, 3 runs (2 atoms): from 5 s (7×7×7 k-mesh, bands at 4 k-points) to 6 s (5×5×5 k-mesh, bands at 13 k-points) on 4 vCPUs (AMD EPYC), summing to 17 s.", "Our DFT code, HSE06 single point with band energies (2 atoms, 6×6×6 k-mesh, bands at 1 k-point): 8 s on 16 vCPUs (AMD EPYC).", "Our DFT code, r²SCAN DFPT Γ-point phonons, permittivity and Born charges with their ground state (2 atoms, 7×7×7 k-mesh, 11×11×11 k-mesh for the density and further k-points of its own for the field's response): 56 s on 4 vCPUs (AMD EPYC).", "Our DFT code, r²SCAN DFPT Γ-point phonons with their ground state (2 atoms, 11×11×11 k-mesh): 16 s on 4 vCPUs (AMD EPYC).", "pydefect, finite-size charge corrections, 18 runs: 1 to 2 s each on 4 vCPUs (AMD EPYC), summing to 23 s.", "Its runs, timed or not, include those on the perfect crystal, and any on an element, but not those behind its hull of competing phases."]}}